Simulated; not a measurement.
{"formula": "Ag2BiSbS4", "space_group": "Imma", "property": "effective masses", "method": {"name": "r²SCAN without spin–orbit coupling or phonons, as the bare bands' conductivity masses, averaged over each edge's carriers at 300 K", "program": "The DFT code and BoltzTraP2 26.3.1", "known_error": "Without spin–orbit coupling, masses in compounds of Tl, Pb, Bi, Po or At can be far off, and in our tests on two lead chalcogenides were about four times the measured ones or more."}, "notes": ["A carrier's mass is the harmonic mean over directions.", "The distance to the next band is the least at one k-point, among the states within 0.1 eV of the edge.", "Spin–orbit coupling on its heavy atoms can change the masses markedly.", "Coordinates of k are in the reciprocal axes of the conventional cell.", "The remaining notes are on the crystal's structure and ground state.", "r²SCAN puts Cu's and Ag's filled d levels too high, so such a compound's gap is typically 0.6 to 1.1 eV too narrow, and can close.", "With spin–orbit coupling a gap in r²SCAN is usually too narrow, so it needn't be nearer the real one than the gap without."], "caution": "Some of these results are doubtful; see the notes after them.", "structure": {"cell": {"a": 7.874, "b": 7.937, "c": 11.179}, "sites": [["Ag", "4a", 0, 0, 0], ["Ag", "4c", 0.25, 0.25, 0.25], ["Bi", "4b", 0, 0, 0.5], ["Sb", "4d", 0.25, 0.25, 0.75], ["S", "8h", 0, 0.002, 0.7528], ["S", "8i", 0.2445, 0.25, 0.999]], "relaxed_in": "r²SCAN", "starting_structure": "a calculated one from the Alexandria database"}, "values": {"electron_mass_mₑ": 0.29, "electron_masses_by_direction_mₑ": {"along a": 0.24, "along c": 0.3, "along b": 0.35}, "electron_density_of_states_mass_mₑ": 1.2, "effective_density_of_conduction_states_at_300_K_per_cm3": 3.2e+19, "conduction_bottom_at": "near k = (0, 0.43, 0.43)", "distance_to_the_next_conduction_band_eV": 0.04, "hole_mass_mₑ": 0.44, "hole_masses_by_direction_mₑ": {"along c": 0.22, "along b": 0.77, "along a": 0.98}, "hole_density_of_states_mass_mₑ": 0.92, "effective_density_of_valence_states_at_300_K_per_cm3": 2.2e+19, "valence_top_at": "zone-boundary point k = (0, 0, 1)", "distance_to_the_next_valence_band_eV": 0.0}, "ground_state": {"method": "r²SCAN", "program": "dft", "energy_above_hull_meV_per_atom": 46, "magnetic_order": "none"}, "notes_on_the_results": {"notes": ["With spin–orbit coupling the conduction bottom is at Γ, so the electrons' masses may differ from these."]}, "run_times": {"this_property": ["r²SCAN single point with band energies, 6 runs (16 atoms, 72 k-points): from 10 s (bands at 33 k-points) to 32 s (bands at 320 k-points) on 16 vCPUs (AMD EPYC), summing to 2.2 min.", "BoltzTraP2, band interpolation and Boltzmann transport (16 atoms, 7 bands, 702 irreducible k-points): 16 s on 4 vCPUs (AMD EPYC).", "Together these used 37 vCPU-minutes."]}}